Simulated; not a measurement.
{"material": "A free film of polar orthorhombic (Pca2₁) ZrO2 with (011) faces, 8 layers of cations thick, at its crystal's own lattice, with 1 × (O²⁻ added on the polarisation's positive face and O²⁻ taken off on its negative one) in the cell", "series": ["A free film of polar orthorhombic (Pca2₁) ZrO2 with (011) faces, 8 layers of cations thick, at its crystal's own lattice. What changes is what cancels the polarisation's bound charge.", "A free film of a compound in the phase polar orthorhombic (Pca2₁) with (011) faces, 8 layers of cations thick, at its crystal's own lattice, with 1 × (O²⁻ added on the polarisation's positive face and O²⁻ taken off on its negative one) in the cell. What changes is the compound."], "method": "Plane-wave PAW DFT in VASP 6.6.1, with static nuclei and a 600 eV cutoff, on a neutral periodic film of Zr16O32 with 14 Å of vacuum and a dipole correction. It was cut from the crystal's r²SCAN+rVV10 structure (indexed on a cell of 5.273, 5.062 and 5.085 Å at 90.0°, 90.0° and 90.0°), with a face of 5.273 × 7.175 Å at 90.0°. Energies are on a 2×1 k-mesh that is shifted off Γ. Levels are on a 2×2 one with Γ, which can miss a band's edge, and so are HSE06's energies, as differences from r²SCAN+rVV10's. One-shot HSE06 is HSE06's energy and levels on r²SCAN+rVV10's orbitals, without self-consistency. There is no vibrational energy, substrate or electrode. The learned potential PET-MAD, with an electrostatic term of ours, relaxed 821 arrangements of a face on 1 cut of the crystal, with the inside held, and then 20 whole films. With its steps, r²SCAN+rVV10 relaxed 3 structures, and this is the lowest that keeps the phase. The others ended +0.46 and -0.84 eV from it. No larger cell was searched, and no other phase unless the film fell into it. Every atom was free, with no symmetry. The other functionals' values are single points on that structure and on its crystal's. By our own marks, a film keeps its phase if at most a twentieth of its middle layers' bonds break, as few are new, and as vectors they lie within 0.35 Å of the crystal's on average. A bond that moves by over 1.2 Å counts as broken.", "known_errors": ["We have no measured energy for this sort of ending.", "The crystals' ionisation energies in HSE06, one-shot or self-consistent, against 9 from photoemission on oxides and GaN: 7% off on average (our mark is 10%), and 3 are too large in size; the changes between them are 71% off (mark 50%), and 24 of 27 go the right way. This missed our marks.", "A search with twice the effort, from another seed, found a lower form, by over 0.02 J/m², in 3 of 34 films with an ending or moved ions that keep their phase. The largest gain was 0.09 J/m², or 8% of their mean surface energy.", "The records give the forms so found, but a film with no such start may have missed as much.", "In PBEsol, Quantum ESPRESSO's energies for each area differ from VASP's by 1.1% on average, in 82 of our bare films.", "On average over the 319 of our bare ZrO2 films that had both, one-shot HSE06 differs from self-consistent HSE06 by 0.2% in the energy for each area, +0.05 eV (+0.6%) in the ionisation energy and +0.12 eV (+2.4%) in the gap."], "doubts": ["Some of these results are doubtful; see the notes after them."], "thickness_at_the_crystal's_density_nm": 1.43, "r²SCAN+rVV10_phase": "Of the 81 bonds that its middle has as cut, it has broken 3, and it has made 3 new. As vectors they lie 0.34 Å from the crystal's. The coordination there is 6.8. So it keeps its phase. It is only metastable, as another film that was found lies 0.84 eV a cell (53 meV per cation) lower in r²SCAN+rVV10, at the same lattice. Of the 81 bonds that that one's middle has as cut, it has broken 6, and it has made 4 new. As vectors they lie 0.40 Å from the crystal's. The coordination there is 6.7. So it has left its phase, as it was cut. Of the compound's crystals that we calculated, each turned and strained to fit, the nearest to its middle is monoclinic (P2₁/c), with the atoms a root-mean-square 0.41 Å off, and the next is polar orthorhombic (Pca2₁), at 0.43 Å. That is no close fit.", "energies": {"about": "The film's energy over that of its crystal, for the area of its two faces, so it's their mean.", "excess_energy_J_per_m2": {"r²SCAN+rVV10": 1.927, "r²SCAN": 1.699, "PBEsol": 1.591, "LDA": 1.844, "one-shot HSE06": 1.612, "HSE06": 1.611, "spread_as_percent_of_the_main_value": 17}, "the_compound's_usual_phase": "monoclinic (P2₁/c)", "the_film's_energy_over_that_phase's_crystal_meV_per_cation": {"r²SCAN+rVV10": 603.5, "r²SCAN": 551.6, "PBEsol": 521.9, "LDA": 584.3, "one-shot HSE06": 538.2, "HSE06": 538.1}, "its_own_crystal's_part_of_that_meV_per_cation": {"r²SCAN+rVV10": 34.8, "r²SCAN": 50.0, "PBEsol": 52.3, "LDA": 40.1, "one-shot HSE06": 62.4, "HSE06": 62.7}, "energy_of_the_change_from_the_bare_film_eV": {"for": "each pair of charges", "r²SCAN+rVV10": -0.049, "r²SCAN": 0.044, "PBEsol": 0.084, "LDA": 0.197, "one-shot HSE06": 0.212, "HSE06": 0.215, "methods_agree_on_the_sign": "no"}}, "r²SCAN+rVV10_stress": {"about": "The film's stress beyond its crystal's, as the mean of its two faces. It's positive where a face would shrink, and x is along the cell's first axis.", "excess_stress_N_per_m": {"xx": -1.73, "yy": 5.58, "xy": 0.05}}, "r²SCAN+rVV10_polarisation": {"the_crystal's_bound_charge_by_formal_charges": "0.91 e on each face of the cell (39 μC/cm²), positive on the bottom", "opposite_charge_of_the_moved_ions_e": 2}, "levels_eV": {"the_top's_vacuum_over_the_bottom's": {"r²SCAN+rVV10": -1.43, "r²SCAN": -1.44, "PBEsol": -1.31, "LDA": -1.31, "HSE06": -1.59}, "about_the_edges": "Against the vacuum beside each face. The film's own edges are its last filled and first empty levels, wherever in the film they lie. The crystal's edges are those of the bulk, placed by the mean potential at the middle layers' cations, so they leave out surface states and confinement.", "the_film's_own_edges": {"r²SCAN+rVV10": {"top": {"ionisation_energy": 5.51, "electron_affinity": 1.85}, "bottom": {"ionisation_energy": 6.94, "electron_affinity": 3.29}, "gap": 3.65}, "one-shot HSE06": {"top": {"ionisation_energy": 6.25, "electron_affinity": 1.43}, "bottom": {"ionisation_energy": 7.68, "electron_affinity": 2.87}, "gap": 4.82}, "HSE06": {"top": {"ionisation_energy": 6.05, "electron_affinity": 1.47}, "bottom": {"ionisation_energy": 7.63, "electron_affinity": 3.05}, "gap": 4.58}}, "the_crystal's_edges": {"r²SCAN+rVV10": {"top": {"ionisation_energy": 5.79, "electron_affinity": 1.4}, "bottom": {"ionisation_energy": 7.22, "electron_affinity": 2.84}, "gap": 4.38}, "one-shot HSE06": {"top": {"ionisation_energy": 6.54, "electron_affinity": 0.93}, "bottom": {"ionisation_energy": 7.97, "electron_affinity": 2.36}, "gap": 5.61}, "HSE06": {"top": {"ionisation_energy": 6.36, "electron_affinity": 0.85}, "bottom": {"ionisation_energy": 7.94, "electron_affinity": 2.44}, "gap": 5.5}}, "change_in_the_crystal's_ionisation_energy_from_the_bare_film_as_the_faces'_mean": {"r²SCAN+rVV10": 0.32, "one-shot HSE06": 0.31, "HSE06": 0.26, "methods_agree_on_the_sign": "yes"}}, "r²SCAN+rVV10_structure": {"about": "Coordinations are Hoppe's effective ones, with their weighted bond lengths. An anion's charge is Bader's, with its hydrogens'. A face's anions are those down to 1.2 Å under its outer layer of cations.", "space_group_within_0.05_A": "P1", "its_cut_leaves_two_like_faces": false, "the_crystal": {"coordination": 6.8, "bond_A": 2.148, "bader_charge_e": 2.68, "anions": ["4 O on 3 cations at 2.12 Å, -1.33 e", "4 O on 4 cations at 2.19 Å, -1.35 e"]}, "layers_of_cations_from_the_top": {"coordination": [4.8, 6.2, 6.3, 6.9, 7.0, 7.1, 6.1, 4.3], "bond_A": [2.058, 2.132, 2.142, 2.163, 2.169, 2.168, 2.129, 2.02], "bader_charge_e": [2.6, 2.66, 2.66, 2.68, 2.68, 2.68, 2.64, 2.57]}, "spacings_between_them_A": [1.709, 1.802, 1.812, 1.725, 1.71, 1.703, 1.869], "their_changes_from_the_crystal's_percent": [-4.7, 0.4, 1.0, -3.8, -4.7, -5.1, 4.2], "each_face's_anions_and_any_foreign_ones_inside": {"top": ["1 O on 2 cations at 2.06 Å, -1.33 e", "3 O on 3 cations at 2.13 Å, -1.32 e"], "bottom": ["3 O on 2 cations at 2.00 Å, -1.26 e", "1 O on 3 cations at 2.14 Å, -1.34 e"]}, "cell_A": [[5.273, 0.0, 0.0], [0.0, 7.175, 0.0], [0.0, 0.0, 28.0]], "fractional_positions": {"O": "0.5102 0.9608 0.7504; 0.2615 0.4872 0.7358; 0.7323 0.4552 0.7240; 0.1245 0.1944 0.6902; 0.2108 0.7625 0.6739; 0.6377 0.1418 0.6652; 0.7337 0.7351 0.6628; 0.3749 0.4695 0.6318; 0.8764 0.3884 0.6087; 0.2604 0.0168 0.6043; 0.7539 0.9691 0.5896; 0.1107 0.7150 0.5678; 0.6105 0.6150 0.5447; 0.2463 0.2751 0.5426; 0.7409 0.2280 0.5297; 0.3996 0.9462 0.5088; 0.8906 0.8394 0.4804; 0.2411 0.5256 0.4789; 0.7508 0.4726 0.4657; 0.0942 0.1582 0.4587; 0.5961 0.0666 0.4234; 0.2557 0.7670 0.4110; 0.3853 0.3831 0.4027; 0.7448 0.7166 0.3982; 0.9002 0.2808 0.3736; 0.2402 0.0204 0.3484; 0.1113 0.5980 0.3367; 0.7499 0.9690 0.3341; 0.5830 0.4657 0.3120; 0.3728 0.8382 0.2767; 0.0174 0.2228 0.2598; 0.8934 0.7198 0.2496", "Zr": "0.4669 0.2263 0.7229; 0.4977 0.7001 0.7209; 0.0158 0.4867 0.6709; 0.9668 0.9797 0.6508; 0.4574 0.7449 0.5988; 0.5321 0.2419 0.5942; 0.9645 0.4876 0.5324; 0.0367 0.0041 0.5312; 0.4582 0.2527 0.4738; 0.5300 0.7358 0.4665; 0.0282 0.5074 0.4121; 0.9666 0.9845 0.4061; 0.5381 0.2202 0.3545; 0.4589 0.7475 0.3421; 0.9288 0.4827 0.2824; 0.0356 0.9548 0.2807"}}, "notes_on_the_results": {"doubts": ["By formal charges, the crystal's polarisation and any moved ions leave over 11 μC/cm² on each face. So its energy and stress include those of the field and the changed polarisation throughout it, and aren't its faces' own.", "Any faces with which it leaves its phase are passed over, so its faces needn't be those that it has at other thicknesses.", "The bare film that its change counts from is only metastable, 0.37 J/m² over one that has left the phase, in r²SCAN+rVV10.", "It seems to have split into two opposed polar domains, so no shift is given.", "No barrier towards the lower film was calculated, so this one may only rest on a shoulder on the way there."]}, "run_times": ["a crystal's r²SCAN+rVV10 relaxation in VASP, with steps from PET-MAD, 10 runs (12 to 24 atoms): 274 to 1,537 s each on 16 vCPUs (AMD EPYC, Intel Xeon).", "a search of the faces with the learned potential PET-MAD, 5 runs (48 atoms): 338 to 657 s each on 16 vCPUs (AMD EPYC).", "a film's r²SCAN+rVV10 relaxation in VASP, with steps from PET-MAD, 9 runs (48 atoms): 347 to 2,291 s each on 16 vCPUs (AMD EPYC, Intel Xeon).", "relaxations with the learned potential PET-MAD, 2 runs (48 atoms): 40 to 53 s each on 8 vCPUs (Intel Xeon).", "a film's single points in VASP, in r²SCAN+rVV10, r²SCAN, PBEsol and the LDA, with Bader's charges by critic2, 2 runs (48 atoms): 622 to 640 s each on 16 vCPUs (Intel Xeon).", "a film's one-shot HSE06 single point in VASP, after one in r²SCAN+rVV10, 2 runs (48 atoms): 748 to 2,216 s each on 16 vCPUs (AMD EPYC, Intel Xeon).", "a film's HSE06 single point in VASP, after one in r²SCAN+rVV10, 2 runs (48 atoms): 5,096 to 6,086 s each on 32 vCPUs (AMD EPYC).", "a crystal's single points in VASP, in r²SCAN+rVV10, r²SCAN, PBEsol and the LDA, with Bader's charges by critic2 (12 atoms): 174 s on 8 vCPUs (AMD EPYC).", "a crystal's one-shot HSE06 single point in VASP, after one in r²SCAN+rVV10, 3 runs (12 atoms): 171 to 197 s each on 8 vCPUs (AMD EPYC).", "a crystal's HSE06 single point in VASP, after one in r²SCAN+rVV10, 3 runs (12 atoms): 850 to 1,197 s each on 32 vCPUs (AMD EPYC).", "a crystal's single points in VASP, in r²SCAN+rVV10, r²SCAN, PBEsol and the LDA, with Bader's charges by critic2, 2 runs (12 atoms): 179 to 240 s each on 16 vCPUs (AMD EPYC).", "a crystal's r²SCAN+rVV10 relaxation in VASP, with steps from PET-MAD, 2 runs (12 atoms): 330 to 446 s each on 8 vCPUs (Intel Xeon)."]}